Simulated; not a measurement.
{"formula": "Ti4As3", "space_group": "I-43d", "property": "Bader charges", "method": {"name": "r²SCAN, with Bader's analysis of the density", "program": "our DFT code", "known_error": "In our tests on over 100 crystals, our DFT code's and VASP's mean charges of an element differed by 0.01 e in the median, and by about 0.3 e at most, in perchlorates, where our DFT code's match a calculation with all the electrons."}, "notes": ["A Bader charge is not an oxidation state: in a salt it's usually smaller, and in an alloy it also counts how the atoms share the space.", "Our own script averages the atoms' charges, and gives any maximum of the density on a bond between two like atoms of a non-metal or metalloid to those atoms.", "Electrons between the atoms, as in an electride, count as an atom's unless the density has a maximum there."], "values": {"mean_charges_e": {"Ti": 1.23, "As": -1.64}, "mean_basin_volumes_Å3": {"Ti": 11.0, "As": 22.9}}, "structure": {"cell": {"a": 7.662}, "sites": [["Ti", "16c", 0.0751, 0.0751, 0.0751], ["As", "12a", 0.375, 0, 0.25]], "relaxed_in": "r²SCAN", "starting_structure": "a calculated one from the Materials Project"}, "ground_state": {"method": "r²SCAN", "program": "our DFT code", "energy_above_hull_meV_per_atom": 39, "magnetic_order": "none"}, "run_times": {"this_property": ["Our DFT code, r²SCAN single point with Bader charges (14 atoms, 8×8×8 k-mesh): 28 s on 4 vCPUs (AMD EPYC)."]}}